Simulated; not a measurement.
{"formula": "CoNi3", "space_group": "P6_3/mmc", "property": "orbital make-up of the electronic states", "method": {"name": "r²SCAN, with Löwdin's projections of the states", "program": "our DFT code", "known_error": "In our tests on 61 crystals, our DFT code and VASP agreed within 0.05 eV on a centre and 1 point on a share nine times in ten, but another choice of orbitals often changes a share by 10 to 60% of itself, and typically moves a centre by 0.1 eV, or by 0.3 for an early metal's d and 0.7 for a metal's p."}, "notes": ["Our DFT code projects the states on free atoms' orbitals, made orthogonal by Löwdin's method, and our own script averages over energy, so counts and shares are approximate.", "A shell's centre is the mean energy of the middle 80% of its filled states, over all its element's atoms, and its marks are the means around their 10% and 90% points. Its count includes its share of the bonds, so a formally empty shell has one too.", "Energies are from the Fermi level, and states are counted down to −12 eV. A shell may have gaps between its marks, so its centre is a mean and needn't be a level. Weight in a distant band can pull a mark far out, and the centre too.", "Densities of states are of both spins, and are converged to about 5%, except beside narrow peaks and in dips. Those at the Fermi level are averaged over about 0.1 eV, so beside a steep edge they take in its tail.", "The rest of the states lies in shells that aren't named, such as most elements' outer s, or in no orbital, as between the atoms. Most metals' empty p shells aren't projected on, so their neighbours' counts and shares take in part of that weight.", "The remaining notes are on the crystal's structure and ground state.", "r²SCAN puts the magnetic metals Cr, Fe and Co too low in energy beside many of their compounds, so one that has been made can seem unstable, most of all where that element is among its competing phases.", "r²SCAN can give a metal moments that are too large, or that the real one lacks, and can choose the wrong order."], "structure": {"cell": {"a": 4.922, "c": 4.039}, "sites": [["Co", "2c", "1/3", "2/3", 0.25], ["Ni", "6h", 0.8331, 0.6662, 0.25]], "relaxed_in": "r²SCAN", "starting_structure": "a calculated one from the Alexandria database"}, "values": {"filled_shells": {"Co 3d": {"electrons_per_atom": 7.7, "centre_eV": -3.18, "lower_mark_eV": -5.2, "upper_mark_eV": -1.0}, "Ni 3d": {"electrons_per_atom": 8.8, "centre_eV": -2.48, "lower_mark_eV": -4.5, "upper_mark_eV": -0.9}}, "states_at_the_fermi_level_per_eV_per_atom": 1.29, "mean_states_per_eV_per_atom_in_ranges_from_the_fermi_level": {"−1.5 to 0 eV": 1.44, "−0.3 to 0 eV": 1.05, "0 to 0.3 eV": 1.4, "0 to 1.5 eV": 0.87}, "shares_at_the_fermi_level_percent": {"Ni 3d": 69, "Co 3d": 24, "the rest": 7}, "states_at_the_fermi_level_per_eV_per_atom_of_its_element": {"Co 3d": 1.23, "Ni 3d": 1.18}}, "ground_state": {"method": "r²SCAN", "program": "our DFT code", "energy_above_hull_meV_per_atom": 37, "magnetic_order": "ferromagnetic"}, "notes_on_the_results": {"notes": ["Within 1.5 eV of the Fermi level the density of states, per eV and atom and averaged over about 0.1 eV, is highest (3.54) at −1.45 eV. It stays above half of that from −2.33 to −1.12 eV, which reaches beyond those 1.5 eV. Within 1.5 eV of the Fermi level it is lowest (0.29) at the upper end of that range.", "The remaining notes are on the crystal's structure and ground state.", "Another structure of this formula, one built by analogy with a form of CoPt₃, in space group R-3m, lies 21 meV per atom below the crystal."]}, "run_times": {"this_property": ["Our DFT code, r²SCAN single point with density of states (8 atoms, 576 k-points, 16×16×16 k-mesh for the density of states, spin-polarised): 25 s on 16 vCPUs (AMD EPYC)."]}}